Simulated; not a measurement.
{"formula": "Y3IrIn", "space_group": "Fmmm", "property": "magnetic ground state among collinear orders", "method": {"name": "r²SCAN", "program": "dft", "known_error": "On metals with no moment on V to Ni or in an f shell in our tests, it told rightly whether a magnet has a net moment or is an antiferromagnet in 4 of 7, gave moments to 7 of 18 that have no magnetic order, and made weak magnets' moments several times too large. Its competing phases and elements may have used any of our builds. Put on one zero, their energies agreed within 0.13 meV per atom in nine of ten, but about one magnetic run in fifty ended in another state."}, "notes": ["The values with spin–orbit coupling rest on a further run, with no atom moved and the spins started along c. All the others leave it out.", "The polarisation is averaged over about 0.1 eV."], "caution": "Some of these results are doubtful; see the notes after them.", "values": {"magnetic_order": "ferromagnetic", "kind_of_order_is_decided_in_this_method": false, "net_moment_μB_per_formula_unit": 0.2, "magnetisation_T": 0.018, "spin_polarisation_at_fermi_level_percent": 14, "with_spin_orbit": {"net_spin_moment_μB_per_formula_unit": 0.18}, "without_it_on_the_same_k_points": {"net_spin_moment_μB_per_formula_unit": 0.15}, "list_of_orders": [{"order": "parallel spins", "energy_meV_per_magnetic_atom": 0}, {"order": "no moments", "energy_meV_per_magnetic_atom": 1.7}]}, "structure": {"cell": {"a": 6.526, "b": 9.626, "c": 16.372}, "sites": [["Y", "8i", 0, 0, 0.2023], ["Y", "16m", 0, 0.192, 0.3907], ["Ir", "8f", 0.25, 0.25, 0.25], ["In", "8g", 0.2082, 0, 0]], "relaxed_in": "r²SCAN", "starting_structure": "a calculated one from the Alexandria database"}, "ground_state": {"method": "r²SCAN", "program": "dft", "energy_above_hull_meV_per_atom": 67}, "notes_on_the_results": {"notes": ["By their coarse meshes of k-points, the list's energies can be several meV off.", "The crystal's relaxation began in space group P-1 with 10 atoms in the primitive cell, and ended within 0.03 Å of the higher symmetry of space group Fmmm.", "The magnetic order is undecided, since the lowest states are too close to rank with confidence. The values are for one of them. The moment lies between the atoms. DFT often gives a metal weak moments that the real one lacks, so this one's may not be real.", "No state is clearly lower than this one, of those found from seven collinear starts. The list's distances and energies, per Y or Ir atom, are from rougher runs with fewer k-points, on the structure relaxed from parallel spins. With the two compared states relaxed and with the full k-points, the best other state lies 1.9 meV per Y or Ir atom higher. One rougher run, whose opposed spins are slight within the atomic spheres, ended 2.0 meV per Y or Ir atom above parallel spins, and isn't counted among the other states."]}}